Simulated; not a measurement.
{"formula": "Fe3(PO4)2·8H2O", "space_group": "C2/m", "property": "surface energy and band edges", "of": {"face": "(0 1 0)", "termination": "2 H, with 2 O at 0.73 Å and 2 H at 1.09 Å beneath it as cut"}, "method": {"name": "r²SCAN+U+rVV10 (U = 2.5 eV on Fe) on a slab, with HSE06 for the band edges that are marked so", "program": "dft", "known_error": "Magnets with a gap are untested, and on ten faces of other crystals ionisation energies were on average 0.8 eV too low in r²SCAN and 0.4 eV off in HSE06, and up to 1.7 and 1.1 too low. No slab in those tests had a U."}, "notes": ["The slab was started in the crystal's magnetic order, and no other was tried at the face.", "Layers, chains or molecules can stay where the learned potential left them, with forces under the limit, so the outer atoms' moves are unsure.", "The moments are sizes, for each element's outermost atoms, however deep those lie. Each is within a sphere whose radius is about 0.4 of its atom's shortest bond, so a change in that bond at the face changes the value by that alone.", "The cut isn't flat, but goes round some atoms.", "The cut breaks only hydrogen bonds, 8.8 H···O (1.86 Å) per nm², for the two new faces together.", "In the slab's middle, the orbitals that have a U started from the crystal's own filling. Near its faces they went on from a thinner slab's, which had started from that too. The free atoms were slightly shaken. The outer ions' other fillings weren't searched, and one may lie lower.", "The slab is bare and stoichiometric. A learned potential (PET-OMat) chose its cut and starting positions, from which r²SCAN+U+rVV10 relaxed it, with its middle held. A reconstruction may have been missed.", "The remaining notes are on the crystal's structure and ground state.", "In our tests on oxides, the gap in r²SCAN with a U missed measured ones by 0.5 eV on average, and was about as often too wide as too narrow.", "r²SCAN+U+rVV10 can choose the wrong magnetic order, or give one to a crystal that really has none."], "caution": "Some of these results are doubtful; see the notes after them.", "structure": {"cell": {"a": 10.027, "b": 13.078, "c": 4.693, "beta": 104.25}, "sites": [["Fe", "2a", 0, 0, 0], ["Fe", "4g", 0, 0.3862, 0], ["H", "8j", 0.0399, 0.2137, 0.2894], ["H", "8j", 0.1295, 0.0845, 0.6343], ["H", "8j", 0.1317, 0.2971, 0.49], ["H", "8j", 0.1905, 0.1318, 0.9463], ["P", "4i", 0.3135, 0, 0.3753], ["O", "4i", 0.1563, 0, 0.3676], ["O", "4i", 0.3919, 0, 0.6985], ["O", "8j", 0.103, 0.1196, 0.7984], ["O", "8j", 0.1045, 0.2695, 0.29], ["O", "8j", 0.157, 0.4014, 0.7803]], "relaxed_in": "r²SCAN+U+rVV10 (U = 2.5 eV on Fe)", "starting_structure": "a measured one from the Crystallography Open Database", "slab": {"atoms": 111, "thickness_A": 19.6, "surface_cell": {"a": 4.69, "b": 9.97, "gamma": 102.9}}}, "values": {"surface_energy_J_per_m2": 0.33, "cleavage_energy_meV_per_A2": 40.7, "ionisation_energy_eV": 4.29, "electron_affinity_eV": 1.03, "ionisation_energy_hse06_eV": 4.5, "electron_affinity_hse06_eV": 0.6, "gap_at_face_eV": 3.26, "tensile_surface_stress_averaged_over_directions_N_per_m": -0.3, "outer_atoms_move_out_from_slab_middle_A": {"H": {"least": -0.56, "greatest": 0.04}}, "moment_within_spheres_of_topmost_atoms_μB": {"Fe": 3.47}, "their_moment_within_spheres_in_the_crystal_μB": {"Fe": 3.49}}, "ground_state": {"method": "r²SCAN+U+rVV10", "program": "dft", "energy_above_hull_meV_per_atom": 0, "magnetic_order": "ferrimagnetic", "kind_of_order_is_decided_in_this_method": false}, "notes_on_the_results": {"notes": ["Relaxing moves H atoms by up to 1.8 Å, so the values are of a face that has rearranged, and may no longer end as it was cut.", "In HSE06 the crystal and the slab may have their open shells in different states, so its band edges are less sure.", "The remaining notes are on the crystal's structure and ground state.", "The magnetic order is undecided, since the lowest states are too close to rank with confidence.", "In rougher runs, whose k-points may differ, another magnetic order lies only 1.8 meV per Fe above the one that is given, and has a gap in r²SCAN+U+rVV10 that is about 0.4 eV narrower."]}, "run_times": {"this_property": ["The learned potential PET-OMat, first guess at the structure, which DFT may not use (37 atoms): 21 s on 4 vCPUs (AMD EPYC).", "The learned potential PET-OMat, screening and relaxations of candidate slabs, 6 runs: from 6 s (at most 96 atoms) to 16 min (at most 200 atoms, 13 faces) on 16 vCPUs, summing to 29 min.", "r²SCAN+U+rVV10 relaxation in a fixed cell, 9 runs (spin-polarised): from 35 s (37 atoms, 63 k-points, 6 steps) to 8.3 min (148 atoms, 4 k-points, cell with vacuum, 10 steps) on 16 vCPUs, summing to 29 min.", "r²SCAN+U+rVV10 single point, 12 runs (spin-polarised): from 17 s (74 atoms, 6 k-points, cell with vacuum) to 4.0 min (222 atoms, 6 k-points, cell with vacuum) on 16 vCPUs, summing to 17 min.", "r²SCAN+U+rVV10 single point with band energies, 5 runs (spin-polarised): from 18 s (37 atoms, 36 k-points, bands at 1 k-point) to 9.5 min (185 atoms, 9 k-points, bands at 20 k-points, cell with vacuum) on 16 vCPUs, summing to 20 min.", "HSE06 single point with band energies (37 atoms, 24 k-points, bands at 2 k-points, spin-polarised): 2.5 min on 16 vCPUs (Intel Xeon).", "HSE06 single point (74 atoms, 6 k-points, spin-polarised, cell with vacuum): 90 min on 16 vCPUs (Intel Xeon).", "HSE06 single point (111 atoms, 4 k-points, spin-polarised, cell with vacuum): 3.5 h on 32 vCPUs (Intel Xeon).", "HSE06 single point, with its SCF unconverged (148 atoms, 4 k-points, spin-polarised, cell with vacuum): 38 min on 32 vCPUs (Intel Xeon).", "HSE06 single point, unfinished (148 atoms, 4 k-points, spin-polarised, cell with vacuum): 5.6 h on 32 vCPUs (Intel Xeon).", "Together these used 363 vCPU-hours.", "These runs were for 3 cuts of its faces together."]}}